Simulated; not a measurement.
{"formula": "Ba2Eu2SbAsO", "space_group": "I4mm", "property": "band gap", "method": {"name": "HSE06, without phonons or spin–orbit coupling", "program": "our DFT code", "known_error": "In our tests on three rock-salt chalcogenides of divalent europium, HSE06's gap was 1 to 1.5 eV narrower than the measured one, and we have no test on its other compounds."}, "notes": ["With divalent europium this gap depends on the code: VASP's is usually about 0.3 eV narrower than our DFT code's.", "HSE06 with spin–orbit coupling isn't set up here for magnets.", "Spin–orbit coupling, which is left out, may change this gap.", "Coordinates of k are in the reciprocal axes of the conventional cell.", "The remaining notes are on the crystal's structure and ground state.", "r²SCAN can make the volume of a compound of divalent Eu 5% too small."], "caution": "The crystal's structure or ground state is in some doubt; see the notes after the results.", "values": {"band_gap_eV": 0.21, "gap_type": "direct", "valence_top_at": "zone-boundary point k = (0, 0, 1)", "conduction_bottom_at": "zone-boundary point k = (0, 0, 1)", "least_direct_gap_eV": 0.21, "band_gap_with_spin_orbit_eV": null}, "structure": {"cell": {"a": 4.901, "c": 17.407}, "sites": [["Ba", "2a", 0, 0, 0], ["Ba", "2a", 0, 0, 0.3421], ["Eu", "4b", 0, 0.5, 0.1622], ["Sb", "2a", 0, 0, 0.7959], ["As", "2a", 0, 0, 0.5409], ["O", "2a", 0, 0, 0.1595]], "relaxed_in": "r²SCAN+rVV10", "starting_structure": "a calculated one from the Open Quantum Materials Database"}, "ground_state": {"method": "r²SCAN+rVV10", "program": "our DFT code", "energy_above_hull_meV_per_atom": 6, "band_gap_eV": 0.0, "band_gap_with_spin_orbit_eV": 0.0, "magnetic_order": "ferromagnetic", "kind_of_order_is_decided_in_this_method": false}, "notes_on_the_results": {"notes": ["Both edges belong to the majority spin.", "The remaining notes are on the crystal's structure and ground state.", "The magnetic order is undecided, since the lowest states are too close to rank with confidence.", "r²SCAN puts europium's filled 4f states too high, which often closes a gap, and then makes its magnetic order unreliable. In that functional the crystal's electrons nearly fill whole bands, so the real one may well be a semiconductor.", "Spin–orbit coupling takes the ground state's density of states at the Fermi level from 0.12 to 0.77 per eV per atom. So large a change may come from a sharp peak, and is then unreliable.", "r²SCAN+rVV10 can choose the wrong magnetic order in a metal."]}, "run_times": {"this_property": ["Our DFT code, HSE06 single point with band energies, 5 runs (7 atoms, 64 k-points, spin-polarised): from 46 s to 1.7 min (both of those: bands at 3 k-points) on 16 vCPUs (Intel Xeon), summing to 5.3 min.", "Our DFT code, PBEsol+U single point, 2 runs (7 atoms, 3×3×3 k-mesh, spin-polarised): 9 to 10 s each on 4 vCPUs (Intel Xeon).", "Our DFT code, PBEsol+U search for the lowest filling of the orbitals (7 atoms, 3×3×3 k-mesh, spin-polarised, light settings): 16 s on 4 vCPUs (Intel Xeon).", "Together these used 87 vCPU-minutes."]}}